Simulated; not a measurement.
{"formula": "Zn3MnCr8Se16", "space_group": "R3m", "property": "refractive index and optical absorption", "method": {"name": "r²SCAN by independent particles, moved to HSE06's gap, without excitons, local fields, phonons or spin–orbit coupling", "program": "dft", "known_error": "We have no test on magnets, and in our tests on 54 other crystals with direct gaps over 1.2 eV, it missed the refractive index measured below the gap by 3% on average."}, "notes": ["In a magnet one shift for all transitions is crude, and those within an ion's own shell, which colour many such crystals, are missing.", "HSE06 can open a false gap in a magnetic chalcogenide, pnictide or intermetallic compound of V, Cr, Fe, Co or Ni that is really a metal, or make a real gap far too wide: in one of our tests three times the measured one.", "The onsets share the error of HSE06's gap. In our tests on 44 magnetic insulators of 3d metals, HSE06 missed the measured gap, mostly an edge of absorption, by 0.7 eV on average, and was usually too wide.", "The remaining notes are on the crystal's structure and ground state.", "r²SCAN can choose the wrong magnetic order, or give one to a crystal that really has none."], "caution": "Some of these results are doubtful; see the notes after them.", "structure": {"cell": {"a": 7.472, "c": 36.609}, "sites": [["Zn", "3a", 0, 0, 0], ["Zn", "3a", 0, 0, 0.1249], ["Zn", "3a", 0, 0, 0.5], ["Mn", "3a", 0, 0, 0.6252], ["Cr", "3a", 0, 0, 0.3126], ["Cr", "3a", 0, 0, 0.8124], ["Cr", "9b", 0.1664, 0.8336, 0.3963], ["Cr", "9b", 0.1668, 0.8332, 0.8954], ["Se", "3a", 0, 0, 0.1919], ["Se", "3a", 0, 0, 0.433], ["Se", "3a", 0, 0, 0.6932], ["Se", "3a", 0, 0, 0.9326], ["Se", "9b", 0.1525, 0.8475, 0.2689], ["Se", "9b", 0.1541, 0.8459, 0.7694], ["Se", "9b", 0.1793, 0.8207, 0.0226], ["Se", "9b", 0.1793, 0.8207, 0.5222]], "relaxed_in": "r²SCAN", "starting_structure": "a calculated one from the Materials Project"}, "values": {"refractive_index_at_long_wavelengths": 3.03, "electronic_permittivity": 9.16, "refractive_index_at_589_nm": 3.79, "refractive_index_at_589_nm_by_polarisation": {"across c": 3.79, "along c": 3.8}, "birefringence_at_long_wavelengths": 0.001, "birefringence_at_589_nm": 0.002, "abbe_number": null, "onset_of_direct_absorption_at_1_per_μm_eV": 1.84, "onset_above_band_gap_eV": 0.58, "onset_of_direct_absorption_at_10_per_μm_eV": 2.14, "direct_absorption_at_589_nm_per_μm": 9.1, "efficiency_of_an_ideal_solar_cell_0.5_μm_thick_by_direct_absorption_percent": 17.4}, "ground_state": {"method": "r²SCAN", "program": "dft", "energy_above_hull_meV_per_atom": 0, "magnetic_order": "ferromagnetic"}, "notes_on_the_results": {"notes": ["Every transition is moved up by 0.52 eV, which makes the least direct gap 1.62 eV, as in HSE06. The band gap in HSE06 is 1.26 eV, and without phonons nothing is absorbed between the two. The calculated cell is nearly 2 copies of a smaller one, whose bands it folds together, so the least direct gap here may be an indirect gap of that smaller cell.", "The transition across r²SCAN's least direct gap, at Γ in this cell's folded zone, is weak: its Kane energy 2|p|²/m is 0.44 eV, as a mean over polarisations (0.65 across c and 0.00 along c). That is summed over the 5 transitions within about 0.03 eV of the lowest. The first transition at that point whose mean Kane energy is 1 eV or more lies 1.30 eV higher.", "The polarisations' onsets lie close together: their spread, from where one reaches 1 per μm to where all do, is 0.01 eV.", "Up to 9 eV, the mean ε₂, smoothed by 0.1 eV, has peaks of 7.9 at 2.6 eV, 9.6 at 3.2 eV, 9.9 at 3.8 eV and 9.7 at 4.8 eV.", "Light of 589 nm lies above the direct gap, so the index there is the real part of a complex one, which we haven't tested and which can change fast with the wavelength. The mean index rises by 0.0054 from 656 to 486 nm, for an Abbe number of 521.7, which doesn't count, since the crystal absorbs at or near those wavelengths.", "Sunlight (AM1.5G) offers 37.2 mA/cm² above the band gap of 1.26 eV, of which a film 500 nm thick on a mirror, with no reflection at its front, absorbs 19.9 by direct transitions. With only the radiative loss of a perfect absorber with that gap, a film's efficiency would be 17.4%.", "The remaining notes are on the crystal's structure and ground state.", "Without a U, the gap in r²SCAN of a compound with moments on an open d shell can be several times too narrow."]}, "run_times": {"this_property": ["HSE06 single point with band energies (28 atoms, 16 k-points, bands at 4 k-points, spin-polarised): 2.0 min on 32 vCPUs (AMD EPYC).", "PBEsol+U single point, 6 runs (28 atoms, 4 k-points, spin-polarised): 9 to 29 s each on 4 vCPUs, summing to 1.8 min.", "PBEsol+U search for the lowest filling of the orbitals (28 atoms, 4 k-points, spin-polarised, light settings): 46 s on 4 vCPUs (Intel Xeon 6975P-C).", "HSE06 single point with band energies (28 atoms, 16 k-points, bands at 4 k-points, spin-polarised): 7.8 min on 32 vCPUs (AMD EPYC).", "r²SCAN single point with independent-particle optics (28 atoms, 98 k-points, 381 bands, k·p interpolation between the k-points, spin-polarised): 3.8 min on 16 vCPUs (AMD EPYC).", "r²SCAN single point with independent-particle optics (28 atoms, 98 k-points, 1 k-point for the optics, 85 empty bands, spin-polarised): 3.1 min on 16 vCPUs (AMD EPYC).", "Together these used 7.2 vCPU-hours."]}}